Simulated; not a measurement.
{"fragment": "COOH", "formula": "CHO2", "covered_by": "PhEt*, 2 in the cell, or 1.2 a nm²", "abbreviations": {"PhEt": "ethylbenzene, C8H10"}, "face": "Mo(321)", "about": "Part of a network of reactions for the thermal atomic layer deposition of Mo on itself. The slab was cut from the crystal at rev-vdW-DF2's lattice (a = 3.149 Å), and is 8.2 Å thick, with its lowest 45% of atoms held. It has narrow (110) terraces, between close-packed steps. In rev-vdW-DF2's tests of this slab with Cl, CO and an adatom, a finer k-mesh than the energies' moved an energy of adsorption by up to 0.02 eV (0.9%), a wider cell (where the site was the same) by 0.010 eV (0.5%), and more held layers by 0.007 eV (0.4%), where the percentages are of those energies' mean size.", "method": "Plane-wave PAW DFT in our DFT code. rev-vdW-DF2 made the structures and vibrations, from starts that learned potentials proposed, and r²SCAN+rVV10, optB88-vdW and RPBE are single points on those structures. optB88-vdW is close kin to rev-vdW-DF2, so their agreement shows little. RPBE has no dispersion, so it binds large fragments too weakly, to the slab and to each other. A star marks what is adsorbed. Energies are electronic, with no zero-point energy unless they say so. PET-MAD ran with D3 dispersion. The slab is Mo99, with its lowest 45 atoms held, in a cell of 1.67 nm² by 27.5 Å, with a dipole correction. Its k-mesh is 2×2 shifted for structures and 2×2 shifted for energies, which are extrapolated from a Gaussian smearing of 0.2 eV. Each energy had a search for lower electronic states. rev-vdW-DF2's also tested for a magnet, and the other methods have spin only where it found one. In a bond or a structure the slab's atoms are marked (s) and the layer's (l), and z is from the slab's highest atom under the layer alone. Atoms count as bonded within 1.22 times the sum of their covalent radii plus 0.1 Å, and hollows of different stacking aren't told apart. Wavenumbers are with the slab held still, so by the reduced mass the stretch of a bond to one of its atoms is too low, by up to about half where that atom is much the lighter. The layer is held still too, so the stretch of a heavy atom's bond to one of its light atoms can be several times too low. The layer's copies are spectators, and whatever the equation names is added to them. Every structure has that same count, which stay whole on the slab but are arranged anew, and its energy is taken against the layer alone, as its own search arranged it, which needn't be the lowest way. What is added can squeeze the spectators into the rest of a small cell, which can cost more than on a wide face at this coverage. Only a metal atom that is added, bare or in a complex, may bond to spectators, and not if one of its ligands is their like. Any other bond to one counts as another species, and so as another step. Whether such a layer would form, or last at a process's temperature, isn't tested here.", "the_layer_alone_in_rev-vdW-DF2": {"copies_by_their_bonds": {"C to 1 Mo (×2); C to 2 Mo (×4)": 1, "C to 1 Mo (×3); C to 2 Mo (×4); H to 1 Mo": 1}}, "known_errors": ["Against 9 binding energies of H, O and small molecules on Ru, Rh and Ir, derived from measurements, the mean absolute error was 0.33 eV (29% of the mean size) in rev-vdW-DF2, 0.49 (43%) in r²SCAN+rVV10, 0.33 (29%) in optB88-vdW and 0.29 (25%) in RPBE. In rev-vdW-DF2, all of them were too strong. RPBE's error is mostly that of NH₃ and two alkanes, which it binds too weakly or not at all. In rev-vdW-DF2, 7 differences between them of over 0.2 eV (0.61 on average) were 25% off, and 100% had the right sign. So rev-vdW-DF2 missed our pass mark (0.2 eV and 25%, with differences under 50% off and 85% right in sign). Trends between faces are barely tested. No measured case had a halogen, a precursor or a large ligand, or was on Mo or a compound.", "That check is of clean faces. Among spectators only two values were checked, water's binding among O on Ru and CO's barrier to burning among O on Rh (with 0.44 of a layer, against the measured 0.5), and the mean absolute error was 0.18 eV (20% of the mean size) in rev-vdW-DF2, 0.33 (37%) in r²SCAN+rVV10, 0.18 (21%) in optB88-vdW and 0.27 (30%) in RPBE. These are too few for a pass.", "A lower arrangement may exist. A fragment that is no step's reactant has seldom had such a start.", "Of 161 random states and tops on covered faces, a search twice as long from another seed found one lower by over 0.1 eV for 29 (18%), by 1.12 eV at most, and only a higher one for 25. It found one for 1 of the 2 that had none.", "In 14 random cases with no spin in the narrower cells, VASP's r²SCAN+rVV10 gave the saddles' heights over their two ends within 0.008 eV of this program's on average (1.0% of their mean size), and 0.04 eV at worst."], "search": "The learned potential PET-MAD relaxed 65 starts, and then 32 changes to the lowest. Some were set aside, as it bonded to a spectator (2 starts); it broke up (2 starts). Another learned potential relaxed the lowest again. DFT relaxed 4 of the proposed structures.", "reaction": "2 H2O(g) + CH4(g) → COOH* + 3.5 H2(g)", "its_energy_eV": {"covered": {"rev-vdW-DF2": 0.31, "r²SCAN+rVV10": 0.36, "optB88-vdW": 0.24, "RPBE": 1.19, "range": "0.95 eV, 181% of their mean size (0.12 eV without RPBE)", "signs": "agree"}, "clean": {"rev-vdW-DF2": 0.37, "r²SCAN+rVV10": 0.41, "optB88-vdW": 0.31, "RPBE": 1.22}}, "rise_from_the_clean_face_eV": {"rev-vdW-DF2": -0.06, "r²SCAN+rVV10": -0.05, "optB88-vdW": -0.08, "RPBE": -0.03, "range": "0.05 eV, of values near zero (0.03 eV without RPBE)", "signs": "too near zero to tell"}, "in_rev-vdW-DF2": {"bonded": "O to 2 Mo; C to 2 Mo", "bonded_on_the_clean_face": "O to 2 Mo; C to 2 Mo", "bonds_to_the_slab_Å": {"O1–Mo(s)": [2.19, 2.21], "C2–Mo(s)": [2.12, 2.51]}, "own_bonds_Å": {"O1–C2": 1.34, "C2–O3": 1.35, "O3–H4": 0.98}, "bader_charge_e": -0.89, "bader_charges_e": {"O1": -1.15, "C2": 0.78, "O3": -1.08, "H4": 0.56}, "work_function_eV": {"the_layer_alone": 3.6, "with_it": 3.7}, "wavenumbers_cm-1": "46 135 222 235 352 450 578 657 1012 1137 1287 3514", "to_the_nearest_spectators_Å": ["O3–H(l) 3.17", "O1–H(l) 3.74"], "structure_Å": "O1 0.00 0.00 1.54; C2 0.42 -1.23 1.20; O3 0.70 -1.97 2.30; H4 0.94 -2.86 1.97; Mo(s) 1.00 1.08 -0.08; Mo(s) -1.53 -0.24 -0.03; Mo(s) 0.58 -1.87 -0.81; H(l) 3.79 -2.62 2.58; H(l) 2.45 2.80 1.87"}, "notes": ["Some of the clean face's values are from a cell of another width."], "run_times": ["a search for a fragment's layers with the learned potential PET-MAD (225 atoms): 5,498 s on 16 vCPUs (AMD EPYC).", "anneals by molecular dynamics, and relaxations with a learned potential, and not DFT (135 atoms): 91 s on one shared H100.", "relaxations with a learned potential, and not DFT, 2 runs (135 to 139 atoms): 1 to 3 s each on one shared H100.", "rev-vdW-DF2 relaxation of a slab in our DFT code, 8 runs (135 to 139 atoms): 321 to 1,684 s each on 16 vCPUs (AMD EPYC, Intel Xeon).", "rev-vdW-DF2 single point on a slab in our DFT code, with a search for lower electronic states, 4 runs (135 to 139 atoms): 79 to 1,008 s each on 16 vCPUs (AMD EPYC, Intel Xeon).", "a search for a fragment's poses with the learned potential PET-MAD (103 atoms): 592 s on 16 vCPUs (AMD EPYC).", "a search for a fragment's poses among spectators with the learned potential PET-MAD (139 atoms): 1,339 s on 16 vCPUs (Intel Xeon).", "r²SCAN+rVV10 single point on a slab in our DFT code, with a search for lower electronic states, 2 runs (135 to 139 atoms): 502 to 652 s each on 16 vCPUs (AMD EPYC, Intel Xeon).", "optB88-vdW single point on a slab in our DFT code, with a search for lower electronic states, 2 runs (135 to 139 atoms): 86 to 284 s each on 16 vCPUs (AMD EPYC, Intel Xeon).", "RPBE single point on a slab in our DFT code, with a search for lower electronic states, 2 runs (135 to 139 atoms): 60 to 163 s each on 16 vCPUs (AMD EPYC, Intel Xeon).", "rev-vdW-DF2 force constants of an adsorbate by finite differences in our DFT code (139 atoms): 1,286 s on 16 vCPUs (Intel Xeon)."]}